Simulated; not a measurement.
{"formula": "LaCoB3O7", "space_group": "Cmme", "property": "lattice thermal conductivity", "of": {"temperature_K": 300}, "method": {"name": "the phonons' Boltzmann equation with three-phonon, four-phonon and isotope scattering but none by spins, and wave-like tunnelling between branches, on forces from r²SCAN+U", "program": "The DFT code, phono3py 4.13 and FourPhonon 1.3, with our own scripts for the force constants", "known_error": "In our test of r²SCAN near 300 K on 44 crystals that are bonded in three dimensions, it lay typically 13% above single crystals' measured values and 50% above polycrystals', and one in ten was off by a factor of 2. None of those was a metal or a magnet, or held hydrogen."}, "notes": ["The crystal is taken as perfectly ordered, and any mixing of its elements on one kind of site, as in a solid solution, would usually lower the conductivity, and greatly if their masses differ widely.", "The conductivity is a mean over directions, for the perfect lattice as it is at 0 K, whether or not that survives to this temperature.", "The force constants were fitted to the forces in 30 randomly displaced supercells, with Born charges found by perturbation theory with PBEsol+U, on the crystal as relaxed in that, with a U of 3.32 eV on Co.", "The forces are those of the antiferromagnetic state that was calculated, at 0 K. Heat that the spins carry is left out, and so is their scattering of phonons. That scattering would lower the lattice's part, above all where the spins are disordered. In our test at 300 K, MnF₂, MnO and MnTe, and NiO and Fe₂O₃ with a U, came out at 0.7 to 1.4 times their measured conductivities, but Cr₂O₃ at 3.4 times.", "The strongest bonds set the cubic forces' share, which says little of a loosely held atom.", "The carriers' medians are weighted by the heat that each mode carries, and that of the free path needn't be the product of the other two. These medians follow whichever modes still carry the heat, so more scattering can raise them.", "Branches are counted from the lowest at each wavevector.", "The phonons' mesh has 270 wavevectors, and a listed mode's share of the heat is that of all its equivalent wavevectors together. The modes nearest Γ also stand for the longer waves that the mesh misses, so their shares, and those of the lowest frequencies, depend on the mesh.", "Tunnelling between branches is in the conductivity, and is left out of the shares of the heat and of the medians.", "The heat capacity and the diffusivity too are the vibrations' alone.", "Wavevectors q are in the reciprocal axes of the conventional cell. After ≡ comes the shortest equivalent one.", "The remaining notes are on the crystal's structure and ground state.", "In our tests on oxides, the gap in r²SCAN with a U missed measured ones by 0.5 eV on average, and was about as often too wide as too narrow.", "r²SCAN+U can choose the wrong magnetic order, or give one to a crystal that really has none."], "values": {"conductivity_W_per_m_K": 9.8, "conductivity_by_axis_W_per_m_K": {"a": 9.7, "b": 10, "c": 9.2}, "isotopically_pure_conductivity_W_per_m_K": 9.9, "conductivity_in_100_nm_grains_W_per_m_K": 6.5, "conductivity_by_axis_within_one_100_nm_grain_W_per_m_K": {"a": 7.2, "b": 7.2, "c": 5.1}, "frequency_below_which_heat_is_carried_in_100_nm_grains_cm-1": {"50%": 168, "90%": 567}, "percent_of_heat_by_the_lowest_three_branches_in_100_nm_grains": 32, "lattice_thermal_diffusivity_mm2_per_s": 3.8, "isochoric_heat_capacity_MJ_per_m3_K": 2.61, "heat_carriers": {"median_free_path_nm": 34, "median_speed_km_per_s": 3.8, "median_lifetime_ps": 9.6, "percent_of_heat_capacity_that_carries_half_the_heat": 0.79}, "frequency_below_which_heat_is_carried_cm-1": {"50%": 90, "90%": 491}, "percent_of_heat_by_frequency_cm-1": {"0 to 100": 56, "100 to 200": 14, "200 to 300": 10, "300 to 400": 5, "400 to 500": 5, "500 to 600": 4, "600 to 700": 3, "over 700": 3}, "percent_of_heat_by_branch": {"1": 11, "2": 23, "3": 14, "4": 11, "5": 3, "6": 2, "7 to 72": 37}, "modes_that_carry_the_most_heat": [{"branch": 3, "at": "q = (0, 0, 1/9)", "equivalent_wavevectors": 2, "frequency_cm-1": 66, "speed_km_per_s": 7.8, "lifetime_ps": 52, "percent_of_heat": 7.9}, {"branch": 4, "at": "q = (0, 1/3, 0)", "equivalent_wavevectors": 2, "frequency_cm-1": 82, "speed_km_per_s": 7.8, "lifetime_ps": 28, "percent_of_heat": 5.2}, {"branch": 2, "at": "q = (0, 1/3, 1/9)", "equivalent_wavevectors": 4, "frequency_cm-1": 61, "speed_km_per_s": 4.4, "lifetime_ps": 51, "percent_of_heat": 4.8}, {"branch": 3, "at": "q = (1/5, 0, 0)", "equivalent_wavevectors": 2, "frequency_cm-1": 68, "speed_km_per_s": 7.4, "lifetime_ps": 26, "percent_of_heat": 3.8}, {"branch": 2, "at": "q = (1/5, 0, 1/9)", "equivalent_wavevectors": 4, "frequency_cm-1": 56, "speed_km_per_s": 4.3, "lifetime_ps": 45, "percent_of_heat": 3.7}, {"branch": 2, "at": "q = (1/5, 1/3, 1/9)", "equivalent_wavevectors": 8, "frequency_cm-1": 68, "speed_km_per_s": 3.8, "lifetime_ps": 20, "percent_of_heat": 2.4}, {"branch": 4, "at": "q = (0, 1/3, 1/9)", "equivalent_wavevectors": 4, "frequency_cm-1": 96, "speed_km_per_s": 6.2, "lifetime_ps": 12, "percent_of_heat": 2.3}, {"branch": 2, "at": "q = (0, 1/3, 0)", "equivalent_wavevectors": 2, "frequency_cm-1": 43, "speed_km_per_s": 4.3, "lifetime_ps": 34, "percent_of_heat": 2.0}], "heat_capacity_weighted_anharmonic_linewidth_percent_of_frequency": 1.2, "cubic_forces_at_classical_thermal_displacements_percent_of_harmonic": 11, "four_phonon_percent_of_heat_carrying_phonons_scattering": 6, "tunnelling_percent_of_conductivity": 6}, "structure": {"cell": {"a": 8.038, "b": 11.854, "c": 4.652}, "sites": [["La", "4e", 0.25, 0.25, 0], ["Co", "4c", 0, 0, 0], ["B", "4b", 0.25, 0, 0.5], ["B", "8m", 0, 0.1352, 0.4601], ["O", "4g", 0, 0.25, 0.3262], ["O", "8m", 0, 0.14, 0.7624], ["O", "16o", 0.1476, 0.0764, 0.321]], "relaxed_in": "r²SCAN+U (U = 2.3 eV on Co)", "starting_structure": "a guess, made by putting other elements into another crystal's structure, and relaxing or resizing it with learned potentials"}, "ground_state": {"method": "r²SCAN+U", "program": "dft", "energy_above_hull_meV_per_atom": 0, "magnetic_order": "antiferromagnetic"}, "notes_on_the_results": {"notes": ["The conductivity would be 7% higher without four-phonon scattering, and unchanged in the relaxation-time approximation.", "Our own correction for the longest sound waves, which phono3py's mesh samples poorly, gives 16% of the conductivity.", "The grains' walls are taken to scatter every phonon. The conductivity in grains includes 0.60 W/(m K) of tunnelling, which was calculated again with the walls' scattering added to the modes' widths. The values by axis within one grain include tunnelling.", "Tunnelling isn't calculated again for the mean values without four-phonon scattering and with one isotope of each element, but is held at 0.60 W/(m K).", "By the fitted force constants, the lowest optical mode at Γ is 80 cm⁻¹, with 91% of its kinetic energy on La; and the lowest mode of the waves that double the cell, at the zone-boundary point q = (1, 0, 0) ≡ (0, 1, 0), is 72 cm⁻¹, with 100% of its kinetic energy on La. A mode can be low because its atoms are heavy, so these shares needn't show which atom is held most loosely.", "A separate calculation of its harmonic spectrum, by frozen waves, found no imaginary mode at its own wavevectors."]}, "run_times": {"this_property": ["Drawing of randomly displaced supercells: 3 s on 4 vCPUs (AMD EPYC).", "r²SCAN+U single point, 34 runs (spin-polarised): from 31 s (192 atoms, 1 k-point) to 3.8 min (192 atoms, 2×2×2 k-mesh) on 16 vCPUs, summing to 58 min.", "PBEsol+U single point, 2 runs (48 atoms, 3×3×3 k-mesh, spin-polarised): 19 to 22 s each on 4 vCPUs (AMD EPYC).", "PBEsol+U single point (48 atoms, 96 k-points, spin-polarised): 17 s on 16 vCPUs (AMD EPYC).", "PBEsol+U search for the lowest filling of the orbitals (48 atoms, 2×2×2 k-mesh, spin-polarised, light settings): 3.0 min on 4 vCPUs (AMD EPYC).", "PBEsol+U relaxation (48 atoms, 3×3×3 k-mesh, spin-polarised, 7 steps): 16 s on 16 vCPUs (AMD EPYC).", "PBEsol+U single point with band energies, 2 runs (48 atoms, 96 k-points, spin-polarised): 21 s (bands at 12 k-points) and 40 s (bands at 56 k-points) on 16 vCPUs (AMD EPYC).", "PBEsol+U DFPT permittivity and Born charges with their ground state (48 atoms, 45 k-points, further k-points of its own for the field's response, spin-polarised): 2.9 min on 16 vCPUs (AMD EPYC).", "phono3py and FourPhonon, phonon Boltzmann transport with three-phonon scattering and randomly sampled four-phonon processes, after a fit of force constants to given forces (24 atoms, 270 three-phonon q-points): 4.6 min on 16 vCPUs (AMD EPYC).", "Together these used 18 vCPU-hours."]}}